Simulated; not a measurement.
{"formula": "CeEuCo2Ge2C", "space_group": "Cm", "property": "band gap", "method": {"name": "HSE06, without phonons or spin–orbit coupling", "program": "dft", "known_error": "In our tests HSE06 gave no result for about one crystal in 500."}, "notes": ["The remaining notes are on the crystal's structure and ground state.", "r²SCAN can give a metal moments that are too large, or that the real one lacks, and can choose the wrong order."], "caution": "The crystal's structure or ground state is in some doubt; see the notes after the results.", "structure": {"cell": {"a": 10.972, "b": 4.034, "c": 7.041, "beta": 128.58}, "sites": [["Ce", "2a", 0, 0, 0], ["Eu", "2a", 0.1129, 0, 0.5921], ["Co", "2a", 0.3664, 0, 0.2147], ["Co", "2a", 0.7406, 0, 0.3674], ["Ge", "2a", 0.378, 0, 0.5635], ["Ge", "2a", 0.732, 0, 0.0227], ["C", "2a", 0.5525, 0, 0.2881]], "relaxed_in": "r²SCAN", "starting_structure": "a calculated one from the Open Quantum Materials Database"}, "values": {"band_gap_eV": null}, "ground_state": {"method": "r²SCAN", "program": "dft", "energy_above_hull_meV_per_atom": 12, "band_gap_eV": 0.0, "magnetic_order": "antiferromagnetic"}, "notes_on_the_results": {"notes": ["HSE06 gave no result. The run of HSE06 didn't finish.", "The remaining notes are on the crystal's structure and ground state.", "r²SCAN leaves the 4f electron of trivalent Ce at the Fermi level, which can make an insulator a metal. A partly filled 4f shell has several states in r²SCAN, and a calculation can end in one that is up to 0.1 eV per atom above the lowest. r²SCAN puts Eu's filled 4f levels too high, which narrows the gap of a compound of divalent Eu or closes it, and its volume can be 5% too small. It also binds trivalent Eu too weakly, by about 0.6 eV for each Eu atom beyond its usual error, in our test against measurement. r²SCAN puts the magnetic metals Cr, Fe and Co too low in energy beside many of their compounds, so one that has been made can seem unstable, most of all where that element is among its competing phases.", "In its magnetic order, a distortion strains the crystal by up to 0.4% and shifts atoms by up to 0.02 Å, which is averaged out in the structure that is given."]}, "run_times": {"this_property": ["HSE06 single point with band energies, unfinished (14 atoms, 80 k-points, bands at 13 k-points, spin-polarised): 5.0 h on 16 vCPUs (Intel Xeon).", "PBEsol+U single point, 2 runs (14 atoms, 12 k-points, spin-polarised): 52 s to 3.4 min each on 4 vCPUs (Intel Xeon).", "PBEsol+U search for the lowest filling of the orbitals (14 atoms, 12 k-points, spin-polarised, light settings): 3.3 min on 4 vCPUs (Intel Xeon).", "HSE06 single point with band energies, with its SCF unconverged, 2 runs (14 atoms, 80 k-points, bands at 13 k-points, spin-polarised): 8.9 to 20 min each on 16 vCPUs (Intel Xeon).", "Together these used 88 vCPU-hours."]}}